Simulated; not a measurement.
{"formula": "K3(CO3)F", "space_group": "R-3c", "property": "large polarons", "method": {"name": "r²SCAN, by Fröhlich's model and Feynman's solution of it, from the band masses, the Born charges and the vibrations at Γ", "program": "dft", "known_error": "In our tests on six simple semiconductors and halides, the electrons' coupling lay within 20% of the value that follows from measurements in five (listed by Devreese, arXiv:cond-mat/0004497) and was half of it in CuCl (whose measured phonon we took from memory), and holes, edges of d or f bands and compounds of Pb, Bi or Po weren't tested."}, "notes": ["Masses are in electron masses, at the polar phonons' energy from each band edge, and α is the Fröhlich coupling. The model leaves out short-range forces, which can trap a carrier whatever its α.", "The remaining notes are on the crystal's structure and ground state.", "The gap in r²SCAN is typically 20 to 30% too narrow, by our tests."], "caution": "Some of these results are doubtful; see the notes after them.", "values": {"electron_frohlich_coupling": 4.33, "electron_polaron_binding_meV": 183, "electron_polaron_mass_m_e": 1.7, "hole_frohlich_coupling": 13.8, "hole_polaron_binding_meV": null, "hole_polaron_mass_m_e": null, "mean_longitudinal_polar_phonon_meV": 40}, "structure": {"cell": {"a": 7.421, "c": 16.106}, "sites": [["K", "18e", 0.4305, 0, 0.25], ["C", "6a", 0, 0, 0.25], ["O", "18e", 0.8254, 0, 0.25], ["F", "6b", 0, 0, 0]], "relaxed_in": "r²SCAN", "starting_structure": "a measured one from the Crystallography Open Database"}, "ground_state": {"method": "r²SCAN", "program": "dft", "energy_above_hull_meV_per_atom": 3, "magnetic_order": "none"}, "notes_on_the_results": {"notes": ["ε∞ is 2.20 and ε₀ is 6.20, and 1/ε∞ − 1/ε₀, as a mean over directions, is 0.294. The longitudinal polar modes that screen most lie between 25 and 176 meV. One mean stands for them only roughly.", "Electrons, at Γ: the conductivity mass is 0.58, and α uses ⟨√m⟩² = 0.58. Summed over the polar modes, α is 4.33, and with a mean phonon of 40 meV the length √(ħ/2mω) is 12.9 Å. The polaron is bound by 183 meV, and its mass is 1.7.", "Holes, at Γ: the conductivity mass is 5.5, and α uses ⟨√m⟩² = 5.7. Summed over the polar modes, α is 13.80, and with a mean phonon of 39 meV the length √(ħ/2mω) is 4.1 Å. The polaron is bound by 901 meV, and its mass is 3500. The polaron's binding and mass count as no value, since so strongly coupled a carrier may well trap itself and hop, which a large polaron's model doesn't describe."]}, "run_times": {"this_property": ["r²SCAN DFPT Γ-point phonons, permittivity and Born charges with their ground state (16 atoms, 50 k-points, further k-points of its own for the field's response): 29 s on 16 vCPUs (AMD EPYC).", "r²SCAN single point with band energies (16 atoms, 50 k-points, bands at 56 k-points): 6 s on 16 vCPUs (AMD EPYC).", "Together these used 9.3 vCPU-minutes."]}}